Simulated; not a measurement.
{"formula": "V3Au2", "space_group": "I4/mmm", "property": "electron–phonon coupling and superconductivity", "method": {"name": "An attempt at harmonic phonons and their coupling to the electrons by linear response in r²SCAN, without spin–orbit coupling, and then at the isotropic Eliashberg equations, with an assumed μ* of 0.13, the conventional value (arXiv:cond-mat/9604124), which we take at the phonons' root mean square energy", "program": "dft", "known_error": "In our tests on 39 superconductors it gave 0.3 to 5.5 times the measured transition temperature, and typically 1.3 times, on 20 its λ was typically 1.5 times the value inferred from experiment, and a few metals that hardly superconduct, or don't, got transitions of up to 12 K."}, "notes": ["Spin fluctuations are left out, and if they are strong here they would lower the transition, or remove it. Spin–orbit coupling is left out, which may matter with Au.", "In our test, V and two compounds of Ni got three to five times their measured transitions, and other crystals that are rich in V, Cr or Ni may too.", "The remaining notes are on the crystal's structure and ground state.", "r²SCAN can give a metal moments that are too large, or that the real one lacks, and can choose the wrong order."], "caution": "Some of these results are doubtful; see the notes after them.", "structure": {"cell": {"a": 3.114, "c": 15.664}, "sites": [["V", "2a", 0, 0, 0], ["V", "4e", 0, 0, 0.4126], ["Au", "4e", 0, 0, 0.1897]], "relaxed_in": "r²SCAN", "starting_structure": "a calculated one from the Open Quantum Materials Database"}, "values": {"electron_phonon_coupling_lambda": null, "superconducting_temperature_K": null}, "ground_state": {"method": "r²SCAN", "program": "dft", "energy_above_hull_meV_per_atom": 16, "magnetic_order": "antiferromagnetic"}, "notes_on_the_results": {"notes": ["No value is given. The ground state has moments, which a run in PBEsol didn't keep, and this calculation is of the crystal without them.", "The run's numbers follow all the same. They may be far off.", "The DFT code relaxed the crystal again in r²SCAN, where its volume is 2.3% smaller. Linear response gave its harmonic phonons and their coupling to the electrons, on a mesh that stands for a supercell 13 Å wide. The electrons' smearing of 0.4 eV, with which the phonons were calculated, can hide a weak charge-density wave. For the sums over the Fermi surface, the phonons and their coupling were interpolated onto a much denser mesh.", "Coupling: λ = 0.51, with 0.73 states per eV per atom at r²SCAN's Fermi level. The phonons that couple have a logarithmic mean of 17.8 meV and a root mean square of 23.4 meV, so λ⟨ω²⟩ = 279 meV². That product goes inversely as the mass of the atoms that move, so it weighs light atoms most, and compares the strength of scattering only between crystals of like masses. The highest phonon is 39.4 meV.", "Phonons under 24.7 meV give half of λ. By wavevector, the 42% of the zone that couples most strongly gives half. The three lowest of the 15 branches give 27%. By the atoms that move, V gives 0.32 and Au gives 0.19.", "Transition: the isotropic Eliashberg equations give 1.4 K with an assumed repulsion of μ* = 0.13 at the phonons' root mean square energy, 2.3 K with 0.10 and 0.70 K with 0.16. McMillan's formula gives 1.7 K, and Allen and Dynes's 1.7 K.", "The anisotropic equations, which let the gap vary over the Fermi surface as it can in a clean crystal, and follow the density of states away from the Fermi level, give 1.7 K. At a quarter of that temperature, the middle 90% of the states at the Fermi level have gaps of 0.17 to 0.35 meV, a spread of 77% of their mean.", "The coupling makes the electrons 1 + λ = 1.51 times as heavy, and with that their heat capacity over the temperature is γ = 12.95 mJ/(mol K²) per formula unit. The bands alone give a plasma energy of E = 4.3 eV and a Fermi speed of v = 0.38 × 10⁶ m/s, in the mean over directions. Without defects, the London penetration depth is then ħc√(1 + λ)/E = 57 nm. Mitrović's fit gives a superconducting gap of Δ = 0.208 meV for the isotropic transition, and so a coherence length of ħv/(πΔ(1 + λ)) = 252 nm.", "With an eighth of the points on the mesh for the Fermi surface, λ comes out within 1%, and the transition within 0.1 K. The full mesh's density of states is within 3% of the converged one. The phonons' own mesh wasn't refined. The phonons were calculated directly at none of the wavevectors that would double the primitive cell, so an instability there could be missed."]}, "run_times": {"this_property": ["r²SCAN single point, 2 runs (5 atoms): 7 s (100 k-points) and 9 s (1,152 k-points) on 4 vCPUs (Intel Xeon).", "r²SCAN relaxation (5 atoms, 576 k-points, 7 steps): 22 s on 4 vCPUs (Intel Xeon).", "r²SCAN DFPT electron–phonon coupling with its ground state, Boltzmann resistivity and Eliashberg equations (5 atoms, 200 k-points, 25-point q-mesh, 5,400-point fine k- and q-mesh): 50 min on 16 vCPUs (Intel Xeon).", "Together these used 13 vCPU-hours."]}}